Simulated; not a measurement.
{"formula": "CsLi2SeBr", "space_group": "I4mm", "property": "relaxed structure and formation energy", "method": {"name": "r²SCAN+rVV10", "program": "dft"}, "notes": ["A learned potential took the relaxation's first steps, and DFT finished it. No distortion of lower symmetry was looked for, except any that an order of spins or orbitals brings, so the crystal may be unstable against one.", "The hull is built from a list of measured and predicted phases of these elements, in the same method. Most of those were relaxed by a learned potential and then loosely by DFT, which in a few left the potential's cell as it was.", "Our list of phases has no other structure of this formula, so none was compared.", "The gap in r²SCAN+rVV10 is typically 20 to 30% too narrow, by our tests."], "structure": {"cell": {"a": 4.344, "c": 14.155}, "sites": [["Cs", "2a", 0, 0, 0], ["Li", "4b", 0, 0.5, 0.2317], ["Se", "2a", 0, 0, 0.6467], ["Br", "2a", 0, 0, 0.3414]], "relaxed_in": "r²SCAN+rVV10", "before_relaxation": {"source": "a calculated one from the Alexandria database", "space_group": "I4mm", "cell": {"a": 4.398, "c": 14.687}, "sites": [["Cs", "2a", 0, 0, 0], ["Li", "4b", 0, 0.5, 0.2264], ["Se", "2a", 0, 0, 0.6415], ["Br", "2a", 0, 0, 0.3325]]}}, "values": {"formation_energy_eV_per_atom": -1.613, "energy_above_hull_meV_per_atom": 63, "cohesive_energy_eV_per_atom": 3.25, "band_gap_eV": 3.77, "gap_is_direct": false, "least_direct_gap_eV": 3.84, "density_g_per_cm3": 3.8, "volume_Å3_per_atom": 26.71, "magnetic_order": "none", "dimensions_of_bonding": 3, "is_polar": true, "nearest_neighbours_Å": {"Li–Se": 2.48, "Li–Br": 2.67, "Cs–Se": 3.71}, "neighbours": {"Cs": "4 Se at 3.71 Å and 4 Br at 3.80 Å [CsSe₄Br₄ cube]", "Li": "2 Se at 2.48 Å and 2 Br at 2.67 Å [LiSe₂Br₂ tetrahedron, angles 106 to 122°]", "Se": "4 Li at 2.48 Å and 4 Cs at 3.71 Å", "Br": "4 Li at 2.67 Å and 4 Cs at 3.80 Å"}, "shortest_distances_of_other_pairs_Å": {"Li–Li": 3.07, "Cs–Li": 3.93}, "lowest_mixture_of_other_formulas": [{"formula": "Li2Se", "space_group": "Fm-3m", "share_of_atoms": 0.6, "formation_energy_eV_per_atom": -1.42, "structure_is_from": "the Materials Project"}, {"formula": "CsBr", "space_group": "Pm-3m", "share_of_atoms": 0.4, "formation_energy_eV_per_atom": -2.06, "structure_is_from": "the Materials Project"}], "energy_above_that_mixture_meV_per_atom": 63}, "notes_on_the_results": {"notes": ["Through its 2 Se and 2 Br, Li shares edges with 4 Li, and corners with 4 Li (Li–Se/Br–Li 109 to 122°). That count leaves out Cs.", "The formation energy is relative to bcc Cs, bcc Li, trigonal Se and solid Br₂.", "No moments survive from a start with parallel spins.", "The band gap is indirect, from a point near k = (0.4, 0, 1) to the zone-boundary point k = (0, 0, 1). The least direct gap lies at Γ. Here k is in the reciprocal axes of the conventional cell."], "on_the_method": {"known_error": "On compounds with a large volume per atom in our tests, it missed measured formation enthalpies by 0.06 eV per atom and volumes by 1.7% on average. Its competing phases and elements may have used any of our builds. Put on one zero, their energies agreed within 0.13 meV per atom in nine of ten, but about one magnetic run in fifty ended in another state."}}, "run_times": {"relaxation_and_ground_state": ["The learned potential PET-MAD, first guess at the structure, which DFT may not use (5 atoms): 9 s on 4 vCPUs (AMD EPYC).", "r²SCAN+rVV10 single point, 2 runs (5 atoms): 9 s (288 k-points) and 10 s (64 k-points, spin-polarised) on 4 vCPUs (Intel Xeon).", "r²SCAN+rVV10 relaxation (5 atoms, 64 k-points, 5 steps): 18 s on 4 vCPUs (Intel Xeon).", "r²SCAN+rVV10 single point with band energies, 2 runs (5 atoms, 64 k-points): 7 s (bands at 13 k-points) and 11 s (bands at 54 k-points) on 4 vCPUs (Intel Xeon).", "Together these used 4.3 vCPU-minutes."]}}